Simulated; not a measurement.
{"formula": "GaCrNbO6", "space_group": "P4_2nm", "property": "relaxed structure and formation energy", "method": {"name": "r²SCAN+U (U = 1 eV on Cr)", "program": "dft", "known_error": "On oxides and halides with a U in our tests, it missed measured formation enthalpies by 0.03 eV per atom and volumes by 1% on average. Its competing phases and elements may have used any of our builds. Put on one zero, their energies agreed within 0.13 meV per atom in nine of ten, but about one magnetic run in fifty ended in another state."}, "notes": ["A learned potential took the relaxation's first steps, and DFT finished it. No distortion of lower symmetry was looked for, except any that an order of spins or orbitals brings, so the crystal may be unstable against one.", "The hull is built from a list of measured and predicted phases of these elements, in the same method. Most of those were relaxed by a learned potential and then loosely by DFT, which in a few left the potential's cell as it was.", "The energies of the metals with a U, and of O₂, F₂ and Cl₂, each have a shift that is fitted to measured formation enthalpies.", "A label such as O1 counts that element's sites, in the structure's order.", "Our list of phases has no other structure of this formula, so none was compared.", "r²SCAN+U can choose the wrong magnetic order, or give one to a crystal that really has none."], "caution": "Some of these results are doubtful; see the notes after them.", "values": {"formation_energy_eV_per_atom": -2.402, "energy_above_hull_meV_per_atom": 67, "band_gap_eV": 0.47, "gap_is_direct": false, "least_direct_gap_eV": 0.51, "density_g_per_cm3": 5.52, "volume_Å3_per_atom": 10.38, "magnetic_order": "ferromagnetic", "kind_of_order_is_decided_in_this_method": true, "net_moment_μB_per_formula_unit": 2.0, "dimensions_of_bonding": 3, "is_polar": true, "nearest_neighbours_Å": {"Cr–O": 1.89, "Ga–O": 1.95, "Nb–O": 1.95}, "neighbours": {"Ga": "6 O (2 at 1.95, 2 at 1.98 and 2 at 2.01 Å) [GaO₆ octahedron, angles 78 to 99°]", "Cr": "6 O (2 at 1.89, 2 at 1.91 and 2 at 1.96 Å) [CrO₆ octahedron, angles 81 to 99°]", "Nb": "6 O (2 at 1.95, 2 at 1.98 and 2 at 2.03 Å) [NbO₆ octahedron, angles 81 to 98°]", "O1": "1 Cr at 1.91 Å, 1 Nb at 1.98 Å and 1 Ga at 1.98 Å", "O2": "1 Nb at 1.95 Å, 1 Ga at 1.95 Å and 1 Cr at 1.96 Å", "O3": "1 Cr at 1.89 Å, 1 Ga at 2.01 Å and 1 Nb at 2.03 Å"}, "shortest_distances_of_other_pairs_Å": {"Cr–Nb": 2.96, "Ga–Cr": 2.98, "Ga–Nb": 3.04}, "lowest_mixture_of_other_formulas": [{"formula": "GaNbO4", "space_group": "C2/m", "share_of_atoms": 0.667, "formation_energy_eV_per_atom": -2.664, "structure_is_from": "the Materials Project"}, {"formula": "CrO2", "space_group": "P4_2/mnm", "share_of_atoms": 0.333, "formation_energy_eV_per_atom": -2.077, "structure_is_from": "the Materials Project"}], "energy_above_that_mixture_meV_per_atom": 67}, "structure": {"cell": {"a": 4.561, "c": 8.978}, "sites": [["Ga", "2a", 0, 0, 0], ["Cr", "2a", 0, 0, 0.3317], ["Nb", "2a", 0, 0, 0.6619], ["O", "4c", 0.1935, 0.1935, 0.1713], ["O", "4c", 0.1969, 0.1969, 0.4977], ["O", "4c", 0.2065, 0.2065, 0.8326]], "relaxed_in": "r²SCAN+U (U = 1 eV on Cr)", "before_relaxation": {"source": "a calculated one from the Alexandria database", "space_group": "P4_2nm", "cell": {"a": 4.636, "c": 9.109}, "sites": [["Ga", "2a", 0, 0, 0], ["Cr", "2a", 0, 0, 0.3315], ["Nb", "2a", 0, 0, 0.662], ["O", "4c", 0.193, 0.193, 0.1705], ["O", "4c", 0.1967, 0.1967, 0.4977], ["O", "4c", 0.2055, 0.2055, 0.8323]]}}, "notes_on_the_results": {"notes": ["Through its 6 O, Ga shares edges with 1 Cr and 1 Nb, and corners with 4 Cr and 4 Nb. Through its 6 O, Cr shares edges with 1 Ga and 1 Nb, and corners with 4 Ga and 4 Nb. Through its 6 O, Nb shares edges with 1 Ga and 1 Cr, and corners with 4 Ga and 4 Cr.", "The formation energy is relative to α-Ga, Cr's fitted energy, bcc Nb and O₂'s fitted energy.", "Occupations of the d shells' natural orbitals, out of 1 for each spin, with U = 1 eV on Cr: Cr, majority 0.98, 0.97, 0.40, 0.39, 0.38 and minority 0.32, 0.31, 0.19, 0.14, 0.10.", "The electrons with a U may settle in several states, and this is the lowest that a search found in this cell.", "The band gap is indirect, from Z to Γ. Both edges of the gap belong to the majority spin. The least direct gap within one spin lies at a point near k = (0, 0, 0.42). Here k is in the reciprocal axes of the conventional cell.", "In our tests on oxides of tetravalent or pentavalent Cr, so narrow a gap in r²SCAN with a U was typically a quarter of HSE06's. So it may be several times too narrow, though the only one that we could set against measurement was too wide."]}, "run_times": {"relaxation_and_ground_state": ["The learned potential PET-OMat, first guess at the structure, which DFT may not use (18 atoms): 13 s on 4 vCPUs (AMD EPYC).", "r²SCAN+U single point, 16 runs (18 atoms): from 12 s (100 k-points, light settings) to 46 s (75 k-points, spin-polarised) on 4 vCPUs (AMD EPYC), summing to 6.2 min.", "r²SCAN+U single point, 15 runs (spin-polarised): from 13 s (18 atoms, 256 k-points, light settings) to 2.6 min (72 atoms, 64 k-points, light settings) on 16 vCPUs (AMD EPYC), summing to 8.1 min.", "r²SCAN+U search for the lowest filling of the orbitals, 2 runs (18 atoms, 18 k-points, spin-polarised, light settings): 12 to 62 s each on 4 vCPUs (AMD EPYC).", "r²SCAN+U relaxation (18 atoms, 100 k-points, spin-polarised, 7 steps): 22 s on 16 vCPUs (AMD EPYC).", "r²SCAN+U single point with band energies, 3 runs (18 atoms, 256 k-points, spin-polarised): from 18 s (bands at 6 k-points) to 29 s (bands at 73 k-points) on 16 vCPUs (AMD EPYC), summing to 65 s.", "Together these used 3.1 vCPU-hours."]}}